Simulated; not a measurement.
{"formula": "La3RhPd2", "space_group": "Cmmm", "property": "orbital make-up of the electronic states", "method": {"name": "r²SCAN, with Löwdin's projections of the states", "program": "our DFT code", "known_error": "In our tests on 61 crystals, our DFT code and VASP agreed within 0.05 eV on a centre and 1 point on a share nine times in ten, but another choice of orbitals often changes a share by 10 to 60% of itself, and typically moves a centre by 0.1 eV, or by 0.3 for an early metal's d and 0.7 for a metal's p."}, "notes": ["Our DFT code projects the states on free atoms' orbitals, made orthogonal by Löwdin's method, and our own script averages over energy, so counts and shares are approximate.", "A shell's centre is the mean energy of the middle 80% of its filled states, over all its element's atoms, and its marks are the means around their 10% and 90% points. Its count includes its share of the bonds, so a formally empty shell has one too.", "Energies are from the Fermi level, and states are counted down to −12 eV, or −17 for La 5d. A shell may have gaps between its marks, so its centre is a mean and needn't be a level. Weight in a distant band can pull a mark far out, and the centre too.", "Densities of states are of both spins, and are converged to about 5%, except beside narrow peaks and in dips. Those at the Fermi level are averaged over about 0.1 eV, so beside a steep edge they take in its tail.", "The rest of the states lies in shells that aren't named, such as most elements' outer s, or in no orbital, as between the atoms. Most metals' empty p shells aren't projected on, so their neighbours' counts and shares take in part of that weight.", "The d shell of La is wide enough to take in part of the neighbours' states, so its weight in the filled states and at the Fermi level can be too high.", "The f shell of La is empty in the free atom, so its count is mixed in from other states, and its weight in the filled states and at the Fermi level depends much on the projection."], "structure": {"cell": {"a": 5.149, "b": 15.381, "c": 7.297}, "sites": [["La", "4k", 0, 0, 0.2428], ["La", "8n", 0, 0.3298, 0.2422], ["Rh", "4i", 0, 0.1683, 0], ["Pd", "2b", 0.5, 0, 0], ["Pd", "2c", 0.5, 0, 0.5], ["Pd", "4j", 0, 0.1608, 0.5]], "relaxed_in": "r²SCAN", "starting_structure": "a calculated one from the Alexandria database"}, "values": {"filled_shells": {"La 5d": {"electrons_per_atom": 2.1, "centre_eV": -2.46, "lower_mark_eV": -3.9, "upper_mark_eV": -0.4}, "La 4f": {"electrons_per_atom": 0.2, "centre_eV": -2.16, "lower_mark_eV": -3.7, "upper_mark_eV": -0.4}, "Rh 4d": {"electrons_per_atom": 8.4, "centre_eV": -2.32, "lower_mark_eV": -3.3, "upper_mark_eV": -1.4}, "Pd 4d": {"electrons_per_atom": 9.3, "centre_eV": -3.29, "lower_mark_eV": -3.9, "upper_mark_eV": -2.3}}, "states_at_the_fermi_level_per_eV_per_atom": 0.56, "mean_states_per_eV_per_atom_in_ranges_from_the_fermi_level": {"−1.5 to 0 eV": 0.51, "−0.3 to 0 eV": 0.5, "0 to 0.3 eV": 0.75, "0 to 1.5 eV": 1.08}, "shares_at_the_fermi_level_percent": {"La 5d": 58, "Pd 4d": 8, "Rh 4d": 7, "La 4f": 6, "the rest": 21}, "states_at_the_fermi_level_per_eV_per_atom_of_its_element": {"La 5d": 0.65, "La 4f": 0.072, "Rh 4d": 0.24, "Pd 4d": 0.13}}, "ground_state": {"method": "r²SCAN", "program": "our DFT code", "energy_above_hull_meV_per_atom": 84, "magnetic_order": "none"}, "notes_on_the_results": {"notes": ["Within 1.5 eV of the Fermi level the density of states, per eV and atom and averaged over about 0.1 eV, is highest (1.49) at the upper end of that range. Within 1.5 eV of the Fermi level it is lowest (0.22) at −0.70 eV."]}, "run_times": {"this_property": ["Our DFT code, r²SCAN single point with density of states (12 atoms, 245 k-points, 1,764-point k-mesh for the density of states): 60 s on 16 vCPUs (Intel Xeon)."]}}